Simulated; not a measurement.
{"material": "amorphous Hf₀.₈Al₀.₂O₁.₉ on monolayer MoSe₂", "family": "amorphous insulators on monolayer channels", "design": {"channel": "MoSe2", "host": "Hf", "guest": "Al", "share": 0.2, "nitrogen": 0}, "what": "one periodic stack of amorphous Hf₀.₈Al₀.₂O₁.₉ and monolayer MoSe₂, with two interfaces", "formula": "Al8Hf32Mo12H8O80Se24", "method": "A stack is periodic, with one perfect trigonal prismatic sheet of 12 formula units between the two faces of a film of the insulator. The film was melted and quenched alone by the learned potential PET-MAD, with every mass set to 25 u, and four hydrogens on each face, which extra anions balance (two H₂O in an oxide). Restraints kept it within 21 Å, the anions apart, and each hydrogen on an anion near its face. That potential, with D3's dispersion, laid the sheet on the film and set the stack's height. Then r²SCAN+rVV10 relaxed its atoms for up to about eight steps at Γ, and r²SCAN at one other k-point lined up the sheet and the film's middle by the potentials at their atoms. The insulator's edges are medians over 6 cells of the glass alone, which PET-MAD quenched and r²SCAN relaxed. They are from PBE0 with 1/ε∞ of exact exchange, in one snapshot of PET-MAD's zero-point and 300 K vibrations. The sheet is cut from the 2H crystal, as r²SCAN+rVV10 relaxes that. Its edges are the free sheet's in HSE06, each moved as spin–orbit coupling moves r²SCAN's. The code is our DFT code, but for the crystal, the spin–orbit shifts and the glass's ε∞, which are VASP's.", "check_against_measurements": {"summary": "This method failed its check, against 20 barriers for holes by photoemission on MoS₂ and WS₂ of one or more layers. A change of insulator was 1.31 eV off (root mean square), where 0.5 was allowed and predicting no change gives 1.28. The values were 1.0 eV off, and the worst, one each of TiO₂ and ZnO, 2.5 eV. Three changes of channel on silica were 0.95 eV off, against 0.57. Six conduction edges by internal photoemission were from 0.4 eV too low to 1.4 eV too high. These figures are from before hydrogen was tethered to the anions in the melt. The channel's gap, which the barrier for electrons subtracts, is unchecked, as are the density, the permittivity and the bonds.", "properties": {}}, "caveats": ["The barriers rest on the dipoles of the film's faces, which the potential and the assumed amount of hydrogen set, and the standard errors leave that out. The potential feels no long-range field, and nothing keeps a film unpolarised. So a stack's barriers are for the film's middle, between faces whose own can differ by 2 eV. An insulator that is grown on a sheet may meet it quite differently, and its screening of the sheet's gap isn't included.", "A stack has a gap if r²SCAN gives it over 0.3 eV at its one k-point. The others are averaged in, and the mean is unsound if they are the majority.", "By our own rule, a cell is partly crystallised if its cations' strongest Bragg peak is over half a perfect crystal's. Glassy ones have 0.15 to 0.4 of it, and some lie between.", "The hybrid's gaps of these glasses can miss those of real films by about 2 eV either way. Silica's is 9.9 eV against a measured 8.9 (Afanas'ev and Stesmans, 2000).", "The quick quench leaves defects in some films, such as molecules of water, or silicon with under four anions."], "this_stack": {"electron_barrier_ev": 1.407, "hole_barrier_ev": 3.183, "r2scan_gap_at_one_k_point_ev": 1.997}, "mean_of_all_stacks": {"electron_barrier_ev": 1.876, "hole_barrier_ev": 2.715, "percent_with_a_gap": 100.0}, "partly_crystallised": false, "strongest_bragg_peak_of_the_cations": 0.258, "closest_pair_across_without_hydrogen": {"atoms": "Se–O", "angstrom": 2.84}, "hydrogens_on_no_anion": 0, "oxygens_with_two_or_more_hydrogens": 0, "quench_ps": 14.1, "structure_from_learned_potential": {"lattice_angstrom": [[11.46, 0.0, 0.0], [-5.73, 9.924, 0.0], [0.0, 0.0, 24.838]], "sites_fractional": [["Mo", 0.164, 0.6738, 0.0652], ["Se", 0.8291, 0.3408, 0.9997], ["Se", 0.8337, 0.3419, 0.1309], ["Mo", 0.3286, 0.005, 0.0654], ["Se", 0.9968, 0.6745, 0.999], ["Se", 0.9979, 0.6739, 0.1324], ["Mo", 0.1634, 0.1733, 0.0661], ["Se", 0.8296, 0.8405, 0.0002], ["Se", 0.8303, 0.8407, 0.1332], ["Mo", 0.3303, 0.5069, 0.0655], ["Se", 0.9966, 0.1716, 0.9993], ["Se", 0.9977, 0.1752, 0.1327], ["Mo", 0.4962, 0.8405, 0.0664], ["Se", 0.1644, 0.5073, 0.9982], ["Se", 0.1637, 0.5069, 0.1318], ["Mo", 0.4956, 0.3398, 0.0661], ["Se", 0.1625, 0.0062, 0.9992], ["Se", 0.1637, 0.007, 0.1327], ["Mo", 0.6634, 0.6741, 0.0666], ["Se", 0.3298, 0.3396, 0.9992], ["Se", 0.3295, 0.3405, 0.1325], ["Mo", 0.8303, 0.0074, 0.0668], ["Se", 0.4977, 0.6746, 0.9997], ["Se", 0.4958, 0.6734, 0.1327], ["Mo", 0.663, 0.1736, 0.0663], ["Se", 0.3309, 0.8397, 0.9986], ["Se", 0.3285, 0.8392, 0.1323], ["Mo", 0.8308, 0.5082, 0.066], ["Se", 0.4966, 0.1733, 0.9993], ["Se", 0.4937, 0.1718, 0.1317], ["Mo", 0.9968, 0.8406, 0.0663], ["Se", 0.6631, 0.5076, 0.9996], ["Se", 0.6629, 0.506, 0.1329], ["Mo", 0.9984, 0.3403, 0.0648], ["Se", 0.6636, 0.0072, 0.9998], ["Se", 0.6628, 0.0082, 0.1335], ["O", 0.3047, 0.2694, 0.683], ["O", 0.7963, 0.2994, 0.6917], ["O", 0.1315, 0.6101, 0.8548], ["Al", 0.2052, 0.9582, 0.4234], ["O", 0.6994, 0.4926, 0.5019], ["O", 0.2229, 0.3045, 0.4766], ["O", 0.5338, 0.1259, 0.3309], ["O", 0.5838, 0.9962, 0.681], ["Hf", 0.3802, 0.917, 0.3279], ["Hf", 0.3076, 0.086, 0.7272], ["O", 0.1778, 0.3194, 0.8389], ["O", 0.79, 0.2356, 0.3288], ["Hf", 0.9211, 0.5194, 0.7156], ["O", 0.3823, 0.7371, 0.7281], ["Hf", 0.562, 0.4151, 0.706], ["O", 0.0851, 0.1573, 0.2766], ["O", 0.0654, 0.4862, 0.5683], ["Hf", 0.3547, 0.3877, 0.6115], ["O", 0.9697, 0.9979, 0.5393], ["O", 0.5207, 0.8637, 0.3546], ["Hf", 0.0885, 0.2011, 0.5315], ["O", 0.2968, 0.9022, 0.7384], ["Hf", 0.2632, 0.3556, 0.7606], ["O", 0.33, 0.5415, 0.5692], ["O", 0.5123, 0.2203, 0.7291], ["O", 0.5834, 0.6688, 0.3456], ["Hf", 0.4802, 0.7099, 0.4059], ["O", 0.5345, 0.5309, 0.6492], ["Hf", 0.0679, 0.4235, 0.8369], ["O", 0.4004, 0.8334, 0.8408], ["O", 0.7676, 0.0275, 0.276], ["O", 0.9537, 0.1438, 0.4627], ["O", 0.0552, 0.7972, 0.4215], ["O", 0.3749, 0.2656, 0.2595], ["O", 0.4638, 0.9488, 0.2564], ["O", 0.8649, 0.8337, 0.331], ["Hf", 0.8507, 0.5173, 0.4493], ["O", 0.8347, 0.4694, 0.6001], ["Al", 0.2732, 0.3741, 0.4122], ["O", 0.4269, 0.7895, 0.4706], ["O", 0.9792, 0.6537, 0.5138], ["Al", 0.0091, 0.8593, 0.6514], ["O", 0.3881, 0.3519, 0.3697], ["Al", 0.9078, 0.2425, 0.7278], ["O", 0.9237, 0.2231, 0.5486], ["O", 0.6831, 0.3844, 0.3963], ["Hf", 0.3782, 0.8564, 0.6701], ["O", 0.7995, 0.3529, 0.4998], ["O", 0.2577, 0.0072, 0.3027], ["O", 0.7967, 0.7449, 0.5172], ["O", 0.4891, 0.412, 0.553], ["O", 0.6759, 0.0151, 0.5092], ["O", 0.3839, 0.0384, 0.6443], ["O", 0.9482, 0.3856, 0.7717], ["Hf", 0.9608, 0.2089, 0.311], ["O", 0.136, 0.0052, 0.6839], ["O", 0.4822, 0.1567, 0.5235], ["Hf", 0.0787, 0.1491, 0.6619], ["O", 0.6769, 0.268, 0.2273], ["Hf", 0.4886, 0.9935, 0.4767], ["O", 0.9827, 0.4836, 0.4109], ["Hf", 0.7294, 0.8879, 0.337], ["O", 0.0887, 0.8576, 0.5862], ["Al", 0.1894, 0.5139, 0.6216], ["O", 0.2863, 0.5353, 0.397], ["Hf", 0.4822, 0.6451, 0.6981], ["Hf", 0.5951, 0.5009, 0.3692], ["O", 0.2717, 0.186, 0.7816], ["O", 0.2257, 0.7274, 0.3363], ["O", 0.1209, 0.2603, 0.3738], ["Hf", 0.2433, 0.1853, 0.3172], ["Hf", 0.604, 0.1771, 0.6659], ["Hf", 0.0031, 0.8426, 0.5076], ["O", 0.5618, 0.3192, 0.6331], ["O", 0.6648, 0.7835, 0.7198], ["O", 0.507, 0.5539, 0.4426], ["Al", 0.0224, 0.0931, 0.4084], ["O", 0.05, 0.6668, 0.7683], ["Hf", 0.4171, 0.7405, 0.5564], ["Hf", 0.7488, 0.9627, 0.6905], ["O", 0.5945, 0.758, 0.5349], ["Hf", 0.3095, 0.0422, 0.5666], ["O", 0.062, 0.4096, 0.302], ["Hf", 0.7767, 0.9064, 0.4956], ["O", 0.4912, 0.7742, 0.6326], ["O", 0.235, 0.5195, 0.7837], ["O", 0.0749, 0.2482, 0.7275], ["O", 0.2369, 0.1712, 0.5807], ["O", 0.6828, 0.845, 0.4245], ["O", 0.6487, 0.1369, 0.4309], ["O", 0.7867, 0.6317, 0.4074], ["O", 0.9345, 0.9197, 0.4414], ["Hf", 0.0242, 0.631, 0.5907], ["O", 0.7461, 0.5058, 0.7288], ["O", 0.639, 0.4752, 0.2944], ["Hf", 0.6435, 0.1102, 0.2694], ["O", 0.0379, 0.4772, 0.6647], ["Al", 0.6674, 0.2337, 0.3726], ["O", 0.2932, 0.4924, 0.6708], ["O", 0.9383, 0.302, 0.8891], ["Hf", 0.8134, 0.1944, 0.4806], ["O", 0.9101, 0.943, 0.6552], ["O", 0.3611, 0.9687, 0.4131], ["Al", 0.913, 0.795, 0.3906], ["Hf", 0.1309, 0.54, 0.3591], ["Hf", 0.258, 0.7148, 0.7921], ["O", 0.163, 0.0668, 0.39], ["O", 0.9774, 0.6938, 0.665], ["O", 0.8809, 0.0615, 0.3682], ["O", 0.6929, 0.2065, 0.5925], ["O", 0.2054, 0.9835, 0.4945], ["O", 0.2377, 0.7018, 0.6183], ["O", 0.1375, 0.3081, 0.6066], ["Hf", 0.5946, 0.5845, 0.5132], ["Hf", 0.898, 0.3238, 0.6093], ["O", 0.9005, 0.1664, 0.6563], ["O", 0.8077, 0.0772, 0.7522], ["Hf", 0.6417, 0.3423, 0.5561], ["O", 0.3884, 0.9081, 0.5505], ["O", 0.466, 0.4906, 0.7515], ["H", 0.4716, 0.3195, 0.2633], ["H", 0.2841, 0.021, 0.265], ["H", 0.6452, 0.5381, 0.2674], ["H", 0.6999, 0.3519, 0.245], ["H", 0.8675, 0.227, 0.9075], ["H", 0.0203, 0.6436, 0.8055], ["H", 0.1461, 0.2306, 0.8533], ["H", 0.4881, 0.9034, 0.83]]}, "structure_after_r2scan": {"lattice_angstrom": [[11.46, 0.0, 0.0], [-5.73, 9.924, 0.0], [0.0, 0.0, 24.838]], "sites_fractional": [["Mo", 0.1534, 0.7046, 0.0718], ["Se", 0.8206, 0.3728, 0.005], ["Se", 0.8234, 0.3748, 0.1379], ["Mo", 0.3192, 0.0375, 0.0718], ["Se", 0.9871, 0.7065, 0.0053], ["Se", 0.9873, 0.7048, 0.1392], ["Mo", 0.1539, 0.2049, 0.0736], ["Se", 0.8194, 0.8724, 0.0068], ["Se", 0.8206, 0.8712, 0.1408], ["Mo", 0.3201, 0.5386, 0.0728], ["Se", 0.9865, 0.2025, 0.0068], ["Se", 0.9877, 0.2072, 0.1405], ["Mo", 0.486, 0.8718, 0.0736], ["Se", 0.1543, 0.5381, 0.0048], ["Se", 0.1531, 0.5385, 0.1393], ["Mo", 0.4857, 0.3715, 0.0725], ["Se", 0.1525, 0.0386, 0.0058], ["Se", 0.1545, 0.038, 0.1401], ["Mo", 0.6532, 0.7056, 0.0735], ["Se", 0.319, 0.3712, 0.0059], ["Se", 0.3204, 0.3724, 0.1401], ["Mo", 0.8204, 0.0385, 0.0744], ["Se", 0.4872, 0.7062, 0.0064], ["Se", 0.4858, 0.7048, 0.1404], ["Mo", 0.6539, 0.2072, 0.0725], ["Se", 0.3211, 0.8711, 0.0053], ["Se", 0.3174, 0.8708, 0.1393], ["Mo", 0.8208, 0.5396, 0.0719], ["Se", 0.4867, 0.2055, 0.0052], ["Se", 0.4844, 0.2039, 0.1382], ["Mo", 0.9868, 0.8721, 0.073], ["Se", 0.6526, 0.5394, 0.0059], ["Se", 0.6534, 0.5373, 0.1396], ["Mo", 0.9879, 0.3723, 0.0718], ["Se", 0.6541, 0.0386, 0.007], ["Se", 0.653, 0.0414, 0.1404], ["O", 0.3058, 0.2624, 0.6809], ["O", 0.7992, 0.2903, 0.6893], ["O", 0.1323, 0.6043, 0.8515], ["Al", 0.2128, 0.9505, 0.4222], ["O", 0.7011, 0.4848, 0.4993], ["O", 0.2317, 0.2971, 0.4756], ["O", 0.5339, 0.1088, 0.3286], ["O", 0.5841, 0.989, 0.6807], ["Hf", 0.3818, 0.9018, 0.3275], ["Hf", 0.3086, 0.0782, 0.7252], ["O", 0.1728, 0.3084, 0.8365], ["O", 0.7909, 0.2255, 0.3229], ["Hf", 0.9224, 0.5092, 0.7125], ["O", 0.3795, 0.7261, 0.7251], ["Hf", 0.5625, 0.4067, 0.7041], ["O", 0.0907, 0.1481, 0.2753], ["O", 0.0689, 0.48, 0.5646], ["Hf", 0.3571, 0.3808, 0.6093], ["O", 0.9752, 0.9906, 0.5376], ["O", 0.5258, 0.8547, 0.3533], ["Hf", 0.0925, 0.1928, 0.5285], ["O", 0.2984, 0.8949, 0.7369], ["Hf", 0.2623, 0.3463, 0.7589], ["O", 0.3352, 0.5365, 0.5665], ["O", 0.5124, 0.213, 0.7273], ["O", 0.588, 0.6609, 0.3442], ["Hf", 0.4829, 0.7008, 0.4042], ["O", 0.5362, 0.5238, 0.6478], ["Hf", 0.0677, 0.4173, 0.8349], ["O", 0.4053, 0.8232, 0.8383], ["O", 0.771, 0.0163, 0.274], ["O", 0.9619, 0.1324, 0.4602], ["O", 0.0634, 0.7894, 0.4194], ["O", 0.3793, 0.2525, 0.2581], ["O", 0.4612, 0.928, 0.2559], ["O", 0.872, 0.8279, 0.3299], ["Hf", 0.8498, 0.5031, 0.4492], ["O", 0.8364, 0.4615, 0.5983], ["Al", 0.2775, 0.3609, 0.4106], ["O", 0.438, 0.787, 0.4688], ["O", 0.9795, 0.6428, 0.5109], ["Al", 0.0109, 0.8508, 0.6491], ["O", 0.3939, 0.3429, 0.3683], ["Al", 0.9103, 0.2339, 0.7244], ["O", 0.9306, 0.2223, 0.5417], ["O", 0.6854, 0.374, 0.3936], ["Hf", 0.3809, 0.8497, 0.6684], ["O", 0.7951, 0.3398, 0.5013], ["O", 0.2533, 0.9882, 0.3033], ["O", 0.8014, 0.7394, 0.5148], ["O", 0.4947, 0.4072, 0.5518], ["O", 0.6922, 0.0214, 0.5032], ["O", 0.3854, 0.0311, 0.6426], ["O", 0.9512, 0.3769, 0.7684], ["Hf", 0.9625, 0.1979, 0.3075], ["O", 0.1377, 0.9973, 0.681], ["O", 0.4854, 0.1501, 0.5211], ["Hf", 0.0803, 0.1404, 0.6581], ["O", 0.66, 0.2549, 0.2301], ["Hf", 0.5025, 0.9928, 0.4748], ["O", 0.97, 0.4352, 0.4168], ["Hf", 0.7332, 0.8776, 0.3353], ["O", 0.0908, 0.8485, 0.584], ["Al", 0.192, 0.5072, 0.6181], ["O", 0.2904, 0.5223, 0.398], ["Hf", 0.4835, 0.6368, 0.6968], ["Hf", 0.6004, 0.4931, 0.3675], ["O", 0.2703, 0.1766, 0.7793], ["O", 0.2297, 0.7092, 0.343], ["O", 0.1256, 0.2506, 0.3724], ["Hf", 0.2482, 0.174, 0.3154], ["Hf", 0.6067, 0.1703, 0.6648], ["Hf", 0.006, 0.8334, 0.5054], ["O", 0.5636, 0.3119, 0.6317], ["O", 0.6647, 0.7764, 0.7188], ["O", 0.5194, 0.5527, 0.4414], ["Al", 0.0271, 0.0822, 0.4052], ["O", 0.0515, 0.6576, 0.7645], ["Hf", 0.4227, 0.7362, 0.5547], ["Hf", 0.7484, 0.9529, 0.6871], ["O", 0.6025, 0.7577, 0.5338], ["Hf", 0.3133, 0.0344, 0.5643], ["O", 0.0666, 0.4013, 0.3041], ["Hf", 0.7832, 0.9048, 0.4924], ["O", 0.4971, 0.7695, 0.6309], ["O", 0.2369, 0.5113, 0.782], ["O", 0.0767, 0.2408, 0.7234], ["O", 0.2412, 0.1642, 0.5795], ["O", 0.6887, 0.8385, 0.4221], ["O", 0.6585, 0.134, 0.4261], ["O", 0.796, 0.6219, 0.405], ["O", 0.94, 0.9104, 0.4387], ["Hf", 0.026, 0.6222, 0.5884], ["O", 0.7471, 0.4952, 0.7258], ["O", 0.6491, 0.4715, 0.2937], ["Hf", 0.641, 0.093, 0.265], ["O", 0.0389, 0.4692, 0.6604], ["Al", 0.6698, 0.225, 0.3671], ["O", 0.2954, 0.4862, 0.6674], ["O", 0.9373, 0.3061, 0.8885], ["Hf", 0.8326, 0.2038, 0.4704], ["O", 0.9108, 0.9334, 0.653], ["O", 0.3693, 0.9627, 0.4124], ["Al", 0.9204, 0.7852, 0.3883], ["Hf", 0.1288, 0.52, 0.3641], ["Hf", 0.2612, 0.7084, 0.7903], ["O", 0.1703, 0.0598, 0.389], ["O", 0.9792, 0.6851, 0.6623], ["O", 0.8852, 0.0555, 0.366], ["O", 0.6924, 0.1968, 0.5916], ["O", 0.209, 0.9762, 0.4928], ["O", 0.2418, 0.6957, 0.6155], ["O", 0.1391, 0.3007, 0.6036], ["Hf", 0.6009, 0.5816, 0.5128], ["Hf", 0.8986, 0.3137, 0.6042], ["O", 0.9019, 0.1575, 0.6515], ["O", 0.8112, 0.068, 0.7482], ["Hf", 0.6416, 0.334, 0.5545], ["O", 0.3966, 0.9041, 0.5486], ["O", 0.4653, 0.4818, 0.7496], ["H", 0.4738, 0.2811, 0.2553], ["H", 0.2521, 0.9784, 0.2645], ["H", 0.6434, 0.522, 0.2638], ["H", 0.6963, 0.342, 0.2473], ["H", 0.8814, 0.2344, 0.9123], ["H", 0.0215, 0.6382, 0.8019], ["H", 0.1453, 0.2224, 0.8529], ["H", 0.4961, 0.895, 0.8335]]}, "definitions": "The barrier for holes is the channel's valence edge less the insulator's, and that for electrons is the insulator's conduction edge less the channel's. By our own rule, the glass's valence edge passes over one filled level for every 20 anions, which in oxides usually puts it 0.2 to 0.7 eV under the highest, and with nitrogen can put it further. Its conduction edge passes over up to as many empty levels that are spread over fewer than ten atoms.", "run_times": ["r²SCAN and HSE06 on the channel in our DFT code, 2 runs (3 to 12 atoms): 10 to 58 s each on 16 vCPUs (AMD EPYC).", "melt, quench and vibrations of the glass with PET-MAD, 6 runs (116 atoms): 1,861 to 2,797 s each on 4 vCPUs (AMD EPYC).", "r²SCAN relaxation of the glass in our DFT code, 6 runs (116 atoms): 190 to 754 s each on 16 vCPUs (AMD EPYC, Intel Xeon).", "levels of the glass in our DFT code, once with HSE06 and twice with dielectric-dependent PBE0, 6 runs (116 atoms): 586 to 992 s each on 16 vCPUs (AMD EPYC, Intel Xeon).", "melt and quench of the film with PET-MAD, 16 runs (128 atoms): 2,129 to 2,770 s each on 4 vCPUs (AMD EPYC).", "relaxation of the sheet on the film with PET-MAD and D3, 16 runs (164 atoms): 419 to 1,686 s each on 4 vCPUs (AMD EPYC).", "r²SCAN+rVV10 relaxation of the stack in our DFT code, 16 runs (164 atoms): 115 to 272 s each on 16 vCPUs (AMD EPYC)."]}